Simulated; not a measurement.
{"formula": "MgF2", "space_group": "Pbcn", "property": "elastic stiffness", "method": {"name": "r²SCAN, from the stresses under strains of about 1% with the atoms relaxed, at 0 K", "program": "dft", "known_error": "In our tests of r²SCAN on semiconductors and insulators without moments, the bulk modulus was typically 6% from the measured one (167 crystals), and the shear modulus 4%, mostly too high (57)."}, "notes": ["The constants are the independent ones, in Voigt's notation, with x along a and y in the plane of a and b.", "The first three moduli are a polycrystal's, as Hill's means of Reuss's and Voigt's bounds, and they give the sound speeds and the Debye temperature. The hydrostatic bulk modulus is a single crystal's, in the limit of zero pressure. The minimum conductivity is Cahill's estimate of what vibrations alone would carry in the same solid fully disordered, at high temperature, and isn't the crystal's.", "An elastically stable crystal can still have unstable vibrations.", "The remaining notes are on the crystal's structure and ground state.", "The gap of a halide in r²SCAN is typically 25 to 35% too narrow, by our tests."], "structure": {"cell": {"a": 4.582, "b": 5.554, "c": 5.045}, "sites": [["Mg", "4c", 0, 0.1565, 0.25], ["F", "8d", 0.2297, 0.1151, 0.5822]], "relaxed_in": "r²SCAN", "starting_structure": "a calculated one from the Materials Cloud three-dimensional crystals database, as copied in the data set Massive Atomic Diversity"}, "values": {"bulk_modulus_GPa": 102, "shear_modulus_GPa": 53.2, "young_modulus_GPa": 136, "poisson_ratio": 0.28, "elastically_stable": true, "elastic_constants_GPa": {"C11": 137, "C12": 82.5, "C13": 74.7, "C22": 166, "C23": 59.3, "C33": 180, "C44": 52.5, "C55": 63.2, "C66": 72.3}, "density_g_per_cm3": 3.22, "hydrostatic_bulk_modulus_GPa": 101, "bulk_modulus_bounds_GPa": [101, 102], "shear_modulus_bounds_GPa": [50.9, 55.4], "universal_anisotropy_index": 0.44, "bulk_over_shear_modulus": 1.91, "young_moduli_along_x_y_z_GPa": [82.8, 115, 138], "linear_compressibilities_along_x_y_z_per_TPa": [3.87, 3.05, 2.94], "longitudinal_sound_speed_km_per_s": 7.32, "transverse_sound_speed_km_per_s": 4.06, "mean_sound_speed_km_per_s": 4.52, "debye_temperature_K": 611, "minimum_lattice_thermal_conductivity_W_per_m_K": 1.8}, "measured": ["Measured on MgF2 (tetragonal, P42/mnm): Debye temperature 535 K (single crystal).", "Measured on MgF2 (P42/mnm): Debye temperature 626 K (single crystal, 173 K, from elastic constants).", "Measured on MgF2 (P42/mnm): Poisson's ratio 0.269.", "Measured on MgF2 (rutile, P42/mnm): Poisson's ratio 0.26 (single crystal).", "Measured on MgF2 (P42/mnm): Young's modulus 136 GPa (surface modulus of uncoated optical substrate).", "Measured on MgF2 (tetragonal, P42/mnm): Young's modulus 138.5 GPa.", "Measured on MgF2 (P42/mnm): Young's modulus 140 GPa (single crystal).", "Measured: bulk modulus 69 GPa (α-PbO2 type).", "Measured on MgF2 (P42/mnm): density 3.18 g/cm³ (Irtran 1).", "Measured on MgF2 (P42/mnm): density 3.148 g/cm³ (theoretical density).", "Measured on MgF2 (sellaite, rutile type, P42/mnm): density 3.177 g/cm³ (291 K, X-ray diffraction).", "Measured on MgF2 (rutile, P42/mnm): longitudinal speed of sound 7.4 km/s (polycrystal).", "Measured on MgF2 (P42/mnm): shear modulus 53.9 GPa.", "Measured on MgF2 (rutile, P42/mnm): transverse speed of sound 4.164 km/s (polycrystal, 298 K, ultrasonic pulse).", "Measured on MgF2 (rutile, P42/mnm): transverse speed of sound 4.14 km/s (polycrystal)."], "ground_state": {"method": "r²SCAN", "program": "dft", "energy_above_hull_meV_per_atom": 7, "magnetic_order": "none"}, "notes_on_the_results": {"notes": ["The remaining notes are on the crystal's structure and ground state.", "The crystal lies 7 meV per atom above another structure of this formula, one from the Materials Project in space group P4_2/mnm."]}, "run_times": {"this_property": ["r²SCAN relaxation in a fixed cell for the elastic constants, 6 runs (12 atoms, 150 k-points): from 4 s to 9 s (both of those: 4 steps) on 16 vCPUs, summing to 41 s."]}}